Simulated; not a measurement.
{"property": "core-level binding energies and their shifts (XPS)", "surface": "bare wurtzite ZnO(10-10)", "species": "Si2H6 (disilane), after a reaction on the surface. It is split into H4Si2 (bonded to the surface's O and Zn) and 2 × H (bonded to the surface's Zn). Within the adsorbate 2 Si–H bonds opened. Within the slab 1 Zn–O bond opened.", "structure_from": "r²SCAN+rVV10 in our DFT code relaxed it, after a search with a learned potential. That search was for the whole adsorbate and met this product on the way, so other products may lie lower, and the barrier to it wasn't calculated. In that functional it lies at -2.51 eV from the clean slab and the free adsorbate.", "series": ["Core levels of the products of the adsorption of Si2H6 on the bare nonpolar faces of hexagonal semiconductors, changing the compound", "Core levels of the products of the adsorption of Si2H6 on bare oxides, changing the oxide", "Core levels of the products of the adsorption of Si2H6 on wurtzite ZnO(10-10), changing how the surface is ended"], "slab": "The slab was cut from the bulk crystal, with 4 bilayers, of which the lowest 2 are held. Its back is bare and relaxed. Here its cell has 64 Zn, 64 O, 2 Si and 6 H in all, on 1.34 nm², which makes 0.75 of the added species per nm².", "definition": "A binding energy is the energy that takes one electron out of that atom's core shell, with the other electrons relaxed and the nuclei held, as in the main line of an X-ray photoelectron spectrum (XPS). It counts from the clean face's vacuum level, with the substrate's own lines held where they are on the clean face, as spectra are aligned in practice. A measured spectrum counts from the sample's Fermi level, and so lies several eV lower, so it's the distances between the lines here, the substrate's included, that compare with one. A shift is this line less the other, so that a positive one is a higher binding energy. Its initial-state part is the change in the depth of the shell's Kohn–Sham level without a hole, and its final-state part is the rest, which is negative where the hole is better screened. Satellites, multiplets and vibrations are left out.", "method": "Plane-wave PAW DFT in VASP 6.6.1, in r²SCAN, HSE06 and PBEsol, all on that one structure, with a cutoff of 450 eV, real-space projectors, Gaussian smearing of 0.05 eV, the Γ point, and the Coulomb kernel cut off across the vacuum. The PAW files are Zn, O, Si_GW and H. Each energy is the difference of two self-consistent total energies, with and without the hole (ΔSCF). The hole is spherical and has no spin, and the rest of the core is frozen. The runs have no spin. The electron leaves the slab. Our own classical correction turns the thin slab, with a hole in every cell, into a thick solid with one hole. It treats the hole as a charge in a layered dielectric (after Komsa and Pasquarello, Phys. Rev. Lett. 110, 095505, 2013), whose permittivity is the slab's own answer to a field in r²SCAN. With a hole the bands' fillings are held, with few or no empty bands, so VASP's warnings of too few bands and of their order are expected. The energy is minimised until a step gains under 3 meV, or for at most 16 steps (twice, if those still gain over 30), in PBEsol from the ground state's orbitals, and then in each other functional from the last one's. That aims at the state which grows out of the ground state, though where the hole pulls an empty level down, electrons can drift into it. Charges are Bader's, from critic2, and count the hole's own. They're only a rough guide to a shift, since a hole makes its atom's basin swell, and the border between two atoms of one element moves easily. So a species' gain of Bader electrons overstates what the hole draws from the slab, most of all where its atom is bonded to the surface. A bond here is a distance within about 0.4 Å of the sum of two covalent radii. For H that is 0.3 Å, so a line's fragment may be named without an H that bridges to the surface.", "scale": "The calculation gives only differences, so each functional is made to match one measured line of each element, which no shift depends on: Si 2p3/2 at 107.1 eV in SiH4 gas (our estimate from the 107.3 eV that Ozaki et al., 2016 give for Si 2p, which we take for the doublet's centre); O 1s at 539.9 eV in H2O gas (as given by Ozaki et al., 2016); Zn 2p3/2 at 1021.8 eV from the Fermi level in zinc (as given by the X-Ray Data Booklet), with HSE06 made to match r²SCAN on ZnMe2 gas instead. ", "known_errors": "Our lab check was on OH, water and small molecules on oxides, half of them on TiO₂. r²SCAN missed 14 measured shifts between two lines of one element in one sample by 0.30 eV on average, or 11% of their mean size (HSE06 by 0.31 eV and PBEsol by 0.29 eV), and by 1.1 at most, and had the right sign in 14 of the 14 of 0.2 eV or more. It missed 4 distances between lines of unlike elements by 0.34 eV on average, or 0.16% (HSE06 by 0.26 eV and PBEsol by 0.53 eV), and by 0.5 at most. That met our own marks. It had no case like this one, with such a species on this sort of substrate, so these values' errors may be larger. The scale of Zn is set in a metallic crystal, and carries over to other materials less well. On such scales r²SCAN's binding energies of gases were off from measurements by -0.1 to +0.1 eV for Sn, -1.2 to -0.3 eV for Ti, -1.1 to -0.3 eV for Cr, +0.3 to +0.4 eV for Fe and +0.2 to +0.9 eV for Co (at most 0.3%), and no other element was tested. A distance between such a line and another element's has that error too, and shifts between like compounds should be surer. On the molecules by which we chose the PAW files, r²SCAN's shifts differed on average from those of all-electron PySCF, whose whole core relaxes, by 0.18 eV for Si (7%; 6 molecules; 0.11 eV in the final-state part alone), 0.03 eV for O (2%; 8 molecules; 0.05 eV in the final-state part alone) and 0.14 eV for Zn (6%; 3 molecules; 0.29 eV in the final-state part alone). In tests on a few insulators and semiconductors, a line moved by 0.03 eV on average and 0.16 at most with the holes twice as far apart, at the same coverage (21 holes, in PBEsol); by 0.03 eV on average and 0.10 at most with a thicker slab (9 holes, in PBEsol); by 0.01 eV on average and 0.08 at most with a finer k-mesh (15 holes, in PBEsol); by 0.03 eV on average and 0.13 at most with a cutoff of 600 eV and exact projectors (9 holes, in r²SCAN). Between our thin slabs of one compound, the distance of the substrate's own lines from each other varies by up to about 0.4 eV (0.7 in SrTiO₃). No shift of a surface species from a free molecule was checked against measurements, and such a one also has the error of the face's vacuum level. The lines are for this coverage, and include the field of the species in the other cells. In three PBEsol tests outside metals, a quarter of the coverage moved a line by 0.14 to 0.37 eV, or 14 to 27% of the species' change to the vacuum level. A line also depends on its structure: bonds 0.02 Å shorter moved one molecule's Hf 4f by 0.22 eV.", "substrate": {"about": "Its own lines are of a hole on one atom near the clean slab's middle, which is only 5 Å under its outermost atoms, moved by their initial-state shifts to the mean of that element's atoms there.", "binding_energy_eV": {"Zn 2p3/2": {"r²SCAN": 1026.1, "HSE06": 1026.16, "PBEsol": 1026.03}, "O 1s": {"r²SCAN": 535.47, "HSE06": 535.37, "PBEsol": 535.62}}, "electronic_permittivity_in_the_slab's_middle_in_r²SCAN": 4.6, "change_of_the_vacuum_level_from_the_clean_face's_in_r²SCAN_eV": -0.06}, "lines": [{"line": "Si 2p3/2", "atom": "Si1", "which_is": "Si in H4Si2, bonded to 2 H and Si, and to O of the surface", "atoms_like_it_with_itself": 2, "bond_lengths_ang": {"H": [1.48, 1.54], "Si": [2.38], "surface O": [1.66]}, "height_over_the_clean_face's_outermost_heavy_atom_ang": 1.5, "binding_energy_eV": {"r²SCAN": 106.42, "HSE06": 106.5, "PBEsol": 106.36}, "shifts": [{"from": "free Si2H6's Si bonded to 3 H and Si", "eV": {"r²SCAN": -0.16, "HSE06": -0.09, "PBEsol": -0.26}, "initial-state_part_in_r²SCAN_eV": 1.45, "final-state_part_in_r²SCAN_eV": -1.61}], "in_r²SCAN": {"bader_charge_without_and_with_the_hole_e": [2.1, 1.22], "species'_gain_of_bader_electrons_with_the_hole": 0.47, "range_of_the_like_atoms'_initial-state_shifts_from_this_one_eV": [0.0, 0.14], "correction_for_the_hole's_images_already_included_eV": 2.56}}, {"line": "O 1s", "atom": "O2", "which_is": "surface O bonded to 2 Zn, and to Si of the species", "atoms_like_it_with_itself": 1, "bond_lengths_ang": {"Zn": [2.02, 2.04], "species Si": [1.66]}, "height_over_the_clean_face's_outermost_heavy_atom_ang": 0.0, "binding_energy_eV": {"r²SCAN": 536.62, "HSE06": 536.53, "PBEsol": 536.68}, "shifts": [{"from": "the substrate's own line", "eV": {"r²SCAN": 1.15, "HSE06": 1.16, "PBEsol": 1.07}, "initial-state_part_in_r²SCAN_eV": 0.67, "final-state_part_in_r²SCAN_eV": 0.48}], "in_r²SCAN": {"bader_charge_without_and_with_the_hole_e": [-1.49, -0.91], "correction_for_the_hole's_images_already_included_eV": 2.45}}, {"line": "Zn 2p3/2", "atom": "Zn3", "which_is": "surface Zn bonded to H and 2 O", "atoms_like_it_with_itself": 1, "bond_lengths_ang": {"H": [1.53], "O": [1.98, 1.99]}, "height_over_the_clean_face's_outermost_heavy_atom_ang": 0.3, "binding_energy_eV": {"r²SCAN": 1026.56, "HSE06": 1026.55, "PBEsol": 1026.5}, "shifts": [{"from": "the substrate's own line", "eV": {"r²SCAN": 0.46, "HSE06": 0.38, "PBEsol": 0.47}, "initial-state_part_in_r²SCAN_eV": 0.54, "final-state_part_in_r²SCAN_eV": -0.08}], "in_r²SCAN": {"bader_charge_without_and_with_the_hole_e": [1.02, 1.62], "correction_for_the_hole's_images_already_included_eV": 2.45}}, {"line": "O 1s", "atom": "O4", "which_is": "surface O bonded to 3 Zn, and to Si of the species", "atoms_like_it_with_itself": 1, "bond_lengths_ang": {"Zn": [2.01, 2.01, 2.15], "species Si": [1.68]}, "height_over_the_clean_face's_outermost_heavy_atom_ang": -0.1, "binding_energy_eV": {"r²SCAN": 536.55, "HSE06": 536.47, "PBEsol": 536.63}, "shifts": [{"from": "the substrate's own line", "eV": {"r²SCAN": 1.08, "HSE06": 1.1, "PBEsol": 1.02}, "initial-state_part_in_r²SCAN_eV": 0.57, "final-state_part_in_r²SCAN_eV": 0.51}], "in_r²SCAN": {"bader_charge_without_and_with_the_hole_e": [-1.48, -0.91], "correction_for_the_hole's_images_already_included_eV": 2.44}}, {"line": "Zn 2p3/2", "atom": "Zn5", "which_is": "surface Zn bonded to H and 3 O", "atoms_like_it_with_itself": 1, "bond_lengths_ang": {"H": [1.74], "O": [1.88, 1.99, 2.0]}, "height_over_the_clean_face's_outermost_heavy_atom_ang": 0.0, "binding_energy_eV": {"r²SCAN": 1026.44, "HSE06": 1026.49, "PBEsol": 1026.4}, "shifts": [{"from": "the substrate's own line", "eV": {"r²SCAN": 0.34, "HSE06": 0.33, "PBEsol": 0.37}, "initial-state_part_in_r²SCAN_eV": 0.46, "final-state_part_in_r²SCAN_eV": -0.12}], "in_r²SCAN": {"bader_charge_without_and_with_the_hole_e": [1.19, 1.75], "correction_for_the_hole's_images_already_included_eV": 2.41}}, {"line": "Zn 2p3/2", "atom": "Zn6", "which_is": "surface Zn bonded to H and 3 O", "atoms_like_it_with_itself": 1, "bond_lengths_ang": {"H": [1.66], "O": [1.94, 1.95, 2.15]}, "height_over_the_clean_face's_outermost_heavy_atom_ang": 0.1, "binding_energy_eV": {"r²SCAN": 1026.96, "HSE06": 1027.02, "PBEsol": 1026.87}, "shifts": [{"from": "the substrate's own line", "eV": {"r²SCAN": 0.86, "HSE06": 0.85, "PBEsol": 0.85}, "initial-state_part_in_r²SCAN_eV": 0.97, "final-state_part_in_r²SCAN_eV": -0.11}], "in_r²SCAN": {"bader_charge_without_and_with_the_hole_e": [1.15, 1.69], "correction_for_the_hole's_images_already_included_eV": 2.43}}], "agreement_of_the_functionals": {"shifts_whose_sign_they_agree_on": 5, "shifts_whose_sign_they_disagree_on": 0, "other_shifts_within_0.1_eV_of_zero_in_one_or_more": 1, "their_mean_span": "0.08 eV, or 12% of the shifts' mean size"}, "clean_face's_top_atoms'_binding_energies_in_r²SCAN_eV": ["O bonded to 3 Zn, 0.0 Å deep: 534.74", "Zn bonded to 3 O, 0.3 Å deep: 1026.92", "Zn bonded to 4 O, 0.8 Å deep: 1025.75", "O bonded to 4 Zn, 1.0 Å deep: 535.83"], "structure": {"about": "In Å, with z along the outward normal. The atoms with lines are numbered, and the rest of the species and the slab's nearest atoms follow.", "cell_ang": [[12.903, 0.0, 0.0], [0.0, 10.392, 0.0], [0.0, 0.0, 22.0]], "atoms": ["Si1 0.00 0.00 0.00", "O2 -0.43 -0.59 -1.49", "Zn3 -0.51 -2.94 -1.27", "O4 2.73 -0.52 -1.67", "Zn5 2.71 2.54 -1.54", "Zn6 2.63 -2.66 -1.44", "H -0.83 -0.47 1.13", "H -0.27 1.52 -0.07", "Si 2.37 -0.22 -0.06", "H 2.59 1.42 -0.21", "H 3.33 -0.29 1.05", "H -0.63 -2.94 0.26", "H 2.33 -2.08 0.08", "O 2.70 4.42 -1.55", "O 1.07 -3.26 -2.43", "O 4.21 -3.26 -2.40", "O -2.05 -3.27 -2.49", "O 4.34 1.94 -2.50", "O 1.10 1.90 -2.54", "Zn -0.48 2.66 -1.70", "Zn 1.08 -0.02 -2.70", "Zn 4.48 0.00 -2.50", "Zn -2.16 -0.08 -2.42", "O -0.50 4.51 -1.56", "Zn -2.10 5.14 -2.38", "O -2.09 1.88 -2.48", "Zn 1.13 5.12 -2.36", "O 4.33 -0.71 -4.33", "Zn 4.27 5.12 -2.34", "O 1.11 -0.76 -4.43", "O 5.94 -0.71 -1.53", "Zn 1.09 -2.74 -4.32", "O -2.09 -0.69 -4.30", "Zn -3.69 -2.53 -1.85", "Zn 1.12 2.61 -4.39"]}, "run_times": ["the ground state of a slab in VASP, in PBEsol and then r²SCAN and then HSE06, with its answer to a field (136 atoms): 2,912 s on 16 vCPUs (AMD EPYC).", "a core hole of a slab in VASP, in PBEsol and then r²SCAN and then HSE06, 6 runs (136 atoms): 2,067 to 3,033 s each on 16 vCPUs (AMD EPYC, Intel Xeon)."]}